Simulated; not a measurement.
{"formula": "NbTcP", "space_group": "Pnma", "property": "relaxed structure and formation energy", "method": {"name": "r²SCAN", "program": "dft", "known_error": "On compounds other than oxides and halides in our tests, it missed measured formation enthalpies by 0.06 eV per atom and volumes by 1.6% on average. Its competing phases and elements may have used any of our builds. Put on one zero, their energies agreed within 0.13 meV per atom in nine of ten, but about one magnetic run in fifty ended in another state."}, "notes": ["A learned potential took the relaxation's first steps, and DFT finished it. No distortion of lower symmetry was looked for, except any that an order of spins or orbitals brings, so the crystal may be unstable against one.", "The hull is built from a list of measured and predicted phases of these elements, in the same method. Most of those were relaxed by a learned potential and then loosely by DFT, which in a few left the potential's cell as it was.", "In our tests the cohesive energies of 22 transition metals missed by 0.4 eV per atom on average, and a compound carries its elements' errors in proportion.", "The density takes Tc's mass number as 98.", "The states at the Fermi level are averaged over about 0.1 eV.", "The formation energy is relative to bcc Nb, hcp Tc and black P (measured enthalpies usually start from red P or else from white P, which lies higher).", "Our list of phases has no other structure of this formula, so none was compared.", "Technetium has no stable isotope, so this crystal is radioactive."], "values": {"formation_energy_eV_per_atom": -0.798, "energy_above_hull_meV_per_atom": 0, "cohesive_energy_eV_per_atom": 6.16, "band_gap_eV": 0.0, "states_at_fermi_level_per_eV_per_atom": 0.67, "unenhanced_sommerfeld_coefficient_mJ_per_K2_per_mol_of_atoms": 1.58, "density_g_per_cm3": 8.49, "volume_Å3_per_atom": 14.45, "magnetic_order": "none", "dimensions_of_bonding": 3, "is_polar": false, "nearest_neighbours_Å": {"Tc–P": 2.38, "Nb–P": 2.69}, "neighbours": {"Nb": "5 P (2 at 2.69, 2 at 2.70 and 1 at 2.71 Å), 6 Tc at 2.87 to 2.94 Å and 4 Nb (2 at 3.21 and 2 at 3.30 Å)", "Tc": "4 P (2 at 2.38, 1 at 2.41 and 1 at 2.42 Å), 2 Tc at 2.84 Å and 6 Nb at 2.87 to 2.94 Å [TcP₄ tetrahedron, angles 96 to 119°]", "P": "4 Tc (2 at 2.38, 1 at 2.41 and 1 at 2.42 Å) and 5 Nb (2 at 2.69, 2 at 2.70 and 1 at 2.71 Å)"}, "lowest_mixture_of_other_formulas": [{"formula": "NbP", "space_group": "I4_1md", "share_of_atoms": 0.5, "formation_energy_eV_per_atom": -1.107, "structure_is_from": "the Materials Project"}, {"formula": "Tc3P", "space_group": "I-4", "share_of_atoms": 0.333, "formation_energy_eV_per_atom": -0.378, "structure_is_from": "the Materials Project"}, {"formula": "NbTc", "space_group": "Pm-3m", "share_of_atoms": 0.167, "formation_energy_eV_per_atom": -0.423, "structure_is_by_analogy": true}], "energy_above_that_mixture_meV_per_atom": -48}, "structure": {"cell": {"a": 6.243, "b": 3.815, "c": 7.282}, "sites": [["Nb", "4c", 0.0249, 0.25, 0.1759], ["Tc", "4c", 0.1547, 0.25, 0.5579], ["P", "4c", 0.2756, 0.25, 0.8724]], "relaxed_in": "r²SCAN", "before_relaxation": {"source": "a guess, made by putting other elements into another crystal's structure, and relaxing or resizing it with learned potentials", "space_group": "Pnma", "cell": {"a": 6.287, "b": 3.797, "c": 7.334}, "sites": [["Nb", "4c", 0.0261, 0.25, 0.1725], ["Tc", "4c", 0.1499, 0.25, 0.558], ["P", "4c", 0.2676, 0.25, 0.8697]]}}, "notes_on_the_results": {"notes": ["Through its 5 P, Nb shares edges with 6 Nb and 6 Tc, and corners with 8 Nb (Nb–P–Nb 135 to 139°) and 8 Tc. Through its 4 P, Tc shares edges with 6 Nb and 2 Tc, and corners with 8 Nb and 8 Tc (Tc–P–Tc 107 to 127°).", "The relaxed crystal is itself among the listed phases, one built by analogy with a form of NbRuP.", "No lower state came from starting with parallel or opposed spins."]}, "run_times": {"relaxation_and_ground_state": ["The learned potential PET-MAD, first guess at the structure, which DFT may not use (12 atoms): 11 s on 4 vCPUs (Intel Xeon).", "r²SCAN single point, 8 runs (12 atoms): from 12 s (192 k-points, light settings) to 54 s (200 k-points, spin-polarised, light settings) on 4 vCPUs (Intel Xeon), summing to 4.1 min.", "r²SCAN single point, 4 runs: from 12 s (12 atoms, 200 k-points, spin-polarised, light settings) to 29 s (24 atoms, 96 k-points, spin-polarised, light settings) on 16 vCPUs (Intel Xeon), summing to 86 s.", "r²SCAN relaxation (12 atoms, 224 k-points, 6 steps): 7 s on 16 vCPUs (AMD EPYC).", "r²SCAN single point with band energies (12 atoms, 240 k-points, bands at 246 k-points): 12 s on 16 vCPUs (Intel Xeon).", "Together these used 45 vCPU-minutes."]}}